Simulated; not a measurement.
{"formula": "SrRh2O6", "space_group": "P-31m", "property": "infrared spectrum", "method": {"name": "PBEsol+U (U = 3.5 eV on Rh), from the harmonic vibrations at Γ and the Born charges", "program": "dft", "known_error": "In our tests of r²SCAN on 200 measured infrared and Raman lines of 41 crystals, half of the frequencies were within 1.6% and nine in ten within 7%, soft ones worst, but no intensity was compared with a measurement; none of those tests was on a magnet or was in PBEsol+U."}, "notes": ["By symmetry, the optical modes are 2A1g + 4Eg, seen in Raman spectra alone; 3A2u + 4Eu, seen in infrared spectra alone; and A1u + 2A2g, seen in neither.", "Only a few kinds of bond are examined in naming a mode's motion, so it may also stretch others.", "The magnetic order has less symmetry than the atoms, and the modes are averaged over its domains, so any splitting that it causes is left out.", "The lines are at their harmonic, transverse frequencies. Stability away from Γ wasn't calculated. Intensities are areas, averaged over directions and for a mole of the formula as it's written. A relative one has the largest as 100, and is null where symmetry forbids the line. Brackets give the direction of the field that is absorbed. Only the main shares of the kinetic energy are given.", "The remaining notes are on the crystal's structure and ground state.", "r²SCAN can choose the wrong magnetic order, or give one to a crystal that really has none."], "caution": "Some of these results are doubtful; see the notes after them.", "values": {"infrared_active_lines": 7, "strongest_line_cm-1": null}, "structure": {"cell": {"a": 5.172, "c": 5.357}, "sites": [["Sr", "1a", 0, 0, 0], ["Rh", "2d", "1/3", "2/3", 0.5], ["O", "6k", 0.3725, 0, 0.3021]], "relaxed_in": "r²SCAN", "starting_structure": "a calculated one from the Alexandria database"}, "ground_state": {"method": "r²SCAN", "program": "dft", "energy_above_hull_meV_per_atom": 34, "magnetic_order": "antiferromagnetic", "kind_of_order_is_decided_in_this_method": false}, "notes_on_the_results": {"notes": ["In r²SCAN the gap is under 0.3 eV, so the crystal was relaxed again in PBEsol+U, with a U of 3.5 eV on Rh. These results are for that crystal, and the structure that is given is the one from which it began. The new cell is 1.2% smaller, and its gap on the k-mesh is 0.26 eV. In PBEsol+U the gap is only 0.23 eV, under the 0.3 eV that we ask of an infrared spectrum. So the spectrum's numbers are only as calculated, and none but the number of lines counts as a value.", "The Born charges, as means over directions and each element's atoms, are 2.83 for Sr, 3.65 for Rh and −1.69 for O. A line's dipole needn't follow from the mean Born charges, since their principal values run from 2.12 to 4.25 for Sr, from 2.37 to 4.30 for Rh and from −2.72 to −0.85 for O.", "The remaining notes are on the crystal's structure and ground state.", "The magnetic order is undecided, since the states that were compared may fill their orbitals differently.", "In its magnetic order, a distortion strains the crystal by up to 1.6% and shifts atoms by up to 0.04 Å, which is averaged out in the structure that is given.", "Without a U, the gap in r²SCAN of a compound with moments on an open d shell can be several times too narrow.", "The ground state leaves out spin–orbit coupling, which is strong on Rh, and can change or remove the moments, and with them the order and any gap."]}, "run_times": {"this_property": ["PBEsol+U single point, 12 runs (18 atoms, spin-polarised): from 11 s (24 k-points, light settings) to 33 s (36 k-points) on 4 vCPUs (Intel Xeon), summing to 3.7 min.", "PBEsol+U single point, 2 runs (18 atoms, spin-polarised): 10 s (150 k-points) and 13 s (192 k-points) on 16 vCPUs (Intel Xeon).", "PBEsol+U search for the lowest filling of the orbitals, 2 runs (18 atoms, 12 k-points, spin-polarised, light settings): 8 to 22 s each on 4 vCPUs (Intel Xeon).", "PBEsol+U relaxation (18 atoms, 72 k-points, spin-polarised, 8 steps): 27 s on 16 vCPUs (Intel Xeon).", "PBEsol+U single point with band energies, 2 runs (18 atoms, 150 k-points, spin-polarised): 15 s (bands at 57 k-points) and 38 s (bands at 175 k-points) on 16 vCPUs (Intel Xeon).", "PBEsol+U DFPT Γ-point phonons, permittivity and Born charges with their ground state (18 atoms, 150 k-points, further k-points of its own for the field's response, spin-polarised): 4.7 min on 16 vCPUs (Intel Xeon).", "Together these used 2.0 vCPU-hours."]}}